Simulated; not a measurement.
{"material": "amorphous SiO₂/largely crystalline HfO₂ with an oxide layer of 75% Al and 25% Ge", "family": "dipole layers between amorphous silica and largely crystalline hafnia", "design": {"dopant": "Ge", "codopant": "Al", "share": 75}, "added_cations_1e14_per_cm2": {"Al": 5.44, "Ge": 1.81}, "method": "Learned potentials made this structure. NEP89 quenched the two films, and PET-MAD relaxed them, and then, with every mass set to 25 u, melted the middle of the stack at 5000 K, held it at 3200 K for 4.5 ps, cooled it to 1400 K in 9 ps and then to 100 K, and relaxed it. r²SCAN at 500 eV (PAW, Γ point, dipole correction) then relaxed it for up to 12 steps, towards 0.12 eV/Å. Atoms tagged 0 stayed where the potentials put them, and those tagged 2 moved as one body. The undoped stacks' and crystalline oxides' values were calculated beforehand in the DFT code, with the same PAW files. A threshold shift is the vacuum step of a blank, which is the same stack with a layer of HfO₂, less this stack's.", "check_against_measurements": "This method missed its check: for six elements, differences between mean shifts were 0.32 V off, where 0.25 was allowed and predicting no change gives 0.44. That supports a large change's direction, and not its size. The other quantities are unchecked. Measured with Al alone, in other stacks: +40 mV for each 10¹⁴/cm² (Suarez-Segovia et al., IEEE Electron Device Letters), and +0.12 V for 0.56 nm of its oxide (Zheng et al., IEEE Transactions on Electron Devices, 2022). No measured shift was compared for Ge.", "limits": "There is no silicon channel, gate metal or fixed charge, and the layer was put at the interface by hand. The potentials have no explicit long-range electrostatics. PET-MAD's energies favour large dipoles more than r²SCAN's do, so it probably exaggerates differences between layers. The slab's free faces can set its gap. The melt's height is fixed by an assumed volume for each oxide, which the added thickness mostly repeats.", "note": "This is one small glass. Its step scatters from glass to glass by 0.6 to 1.2 V, depending on the layer, so only the mean of many is a prediction. A state's shares are as the DFT code divides it among the atoms, and another division would give other shares.", "zero_of_the_shifts": "The blank only adds HfO₂ to HfO₂, which should shift nothing, yet its vacuum step lies 0.26 ± 0.05 V from that of the stack with no layer, for an unknown cause. So the zero of these shifts is unsure by about that much, and those from the blank were mostly more negative than the measured ones.", "threshold_shift_of_all_cells_V": {"mean": 0.224, "standard_error": 0.083, "cells": 125, "mean_from_the_stack_with_no_layer": 0.476}, "r2SCAN": {"vacuum_step_hafnia_less_silica_eV": -2.094, "slab_gap_eV": 4.113, "highest_filled_state_shares": {"O": 0.95, "Si": 0.02, "Hf": 0.01, "Al": 0.02, "Ge": 0.0}, "lowest_empty_state_shares": {"O": 0.41, "Si": 0.0, "Hf": 0.58, "Al": 0.01, "Ge": 0.0}, "threshold_shift_V": 0.433, "largest_force_left_eV_per_angstrom": 0.125, "dopants": {"Al": {"effective_coordination_number": 3.89, "oxygen_bond_angstrom": 1.763, "share_of_its_oxygens_on_Si": 0.21, "share_of_its_oxygens_on_Hf": 0.58}, "Ge": {"effective_coordination_number": 3.95, "oxygen_bond_angstrom": 1.756, "share_of_its_oxygens_on_Si": 0.25, "share_of_its_oxygens_on_Hf": 0.5}}, "Si_O_Si_bridges": 43, "oxygens_on_one_Si": 10, "O_O_bonds": 0}, "structure_from_the_learned_potentials": {"cell_angstrom": [10.5, 10.5, 29.0], "elements": "O O O O O O Si O O O O Si O Si O O O O O O Si Si O O O Si O O Si Si O O Si O O O Si Si O O O Si O Si O Si O O O O O Si Si Si O O Si Si O Si O Si O Si O O O Si O O O Si O Hf Hf O O Hf O Hf Hf O O Hf O O Hf O O O O O Hf Hf Hf O O O O O O Hf O Hf O O O Hf O Hf O Hf Hf Hf O O Hf O O O O O O Hf O O O O O O O O Hf O O O Hf Hf O O Hf Hf O O O O O Al O O Ge O O O O Al O O Al Al O O Al Al Ge", "tags": "011100101001001010101011100101000010110010110100011001110010010011011101122211221122222221111111222122221222111221111121211112221121122121222111111111111111111111111", "positions_angstrom": [[5.513, 0.102, 5.657], [9.94, 0.575, 10.001], [0.067, 6.438, 12.227], [6.212, 6.663, 10.33], [1.048, 9.253, 6.42], [4.401, 6.578, 8.545], [4.316, 3.656, 9.762], [0.268, 1.223, 5.615], [4.167, 0.189, 11.817], [9.171, 1.807, 7.602], [7.974, 6.078, 5.487], [3.454, 1.64, 11.7], [6.774, 4.021, 6.466], [9.333, 6.546, 8.229], [6.394, 1.335, 12.581], [2.059, 8.61, 8.734], [9.729, 8.756, 11.06], [5.366, 3.629, 8.547], [9.375, 6.494, 9.843], [2.837, 3.448, 9.107], [5.18, 7.614, 9.479], [8.251, 4.642, 6.266], [4.406, 4.946, 10.765], [8.063, 7.086, 12.136], [6.564, 4.261, 12.073], [6.03, 10.327, 8.671], [4.247, 4.987, 6.503], [6.35, 0.255, 10.17], [10.263, 1.562, 8.754], [2.465, 8.389, 10.251], [8.074, 7.434, 7.674], [4.642, 2.486, 6.248], [9.298, 1.867, 5.981], [9.106, 3.44, 5.544], [0.053, 0.274, 12.582], [2.879, 0.58, 6.156], [5.8, 0.128, 11.696], [1.524, 5.836, 11.674], [4.71, 0.629, 8.13], [7.489, 8.835, 5.56], [3.298, 2.299, 13.16], [4.408, 0.924, 6.54], [1.962, 6.882, 10.549], [0.919, 1.213, 16.352], [7.22, 0.104, 7.617], [5.716, 5.562, 11.51], [5.75, 8.758, 8.433], [9.016, 5.047, 7.655], [2.831, 7.26, 6.599], [2.022, 1.809, 10.943], [1.676, 9.576, 10.988], [1.318, 0.357, 6.536], [1.547, 7.996, 7.326], [1.594, 3.152, 10.118], [2.44, 5.876, 12.982], [1.359, 4.356, 11.14], [7.268, 7.373, 6.241], [4.265, 6.544, 6.923], [6.289, 9.158, 12.144], [5.257, 3.793, 6.934], [1.049, 0.831, 8.073], [6.743, 7.764, 12.802], [5.643, 7.14, 6.28], [7.098, 10.354, 6.005], [4.542, 2.429, 10.779], [4.085, 8.361, 10.434], [0.276, 7.023, 7.609], [0.123, 10.117, 11.142], [5.577, 6.609, 12.755], [0.214, 2.993, 9.329], [8.124, 0.929, 5.343], [9.423, 7.209, 11.3], [4.5, 2.798, 17.952], [0.449, 1.929, 23.226], [0.45, 7.184, 23.224], [5.702, 3.082, 23.648], [1.711, 6.224, 15.605], [4.376, 0.968, 19.161], [9.203, 8.334, 23.649], [9.2, 9.769, 22.12], [0.625, 0.835, 19.554], [9.352, 10.199, 19.86], [2.194, 8.332, 23.65], [7.449, 7.185, 23.229], [7.449, 0.68, 21.64], [3.948, 0.68, 21.637], [2.199, 4.518, 22.127], [5.7, 8.333, 23.657], [9.2, 5.891, 23.598], [0.608, 7.694, 17.826], [3.814, 10.117, 17.96], [0.974, 0.105, 17.592], [8.371, 8.652, 15.634], [0.199, 6.367, 19.515], [7.562, 0.504, 19.565], [8.223, 2.27, 19.299], [7.453, 3.406, 21.833], [3.949, 5.931, 21.642], [0.452, 5.923, 21.645], [9.868, 9.668, 15.061], [0.451, 3.397, 21.835], [3.949, 7.182, 23.229], [5.696, 0.642, 23.594], [2.198, 9.767, 22.119], [1.632, 0.718, 14.976], [0.449, 8.647, 21.826], [2.202, 5.89, 23.599], [5.701, 4.522, 22.123], [5.615, 4.875, 20.072], [2.263, 8.804, 18.217], [6.262, 0.883, 17.978], [5.699, 9.77, 22.125], [9.203, 4.52, 22.126], [7.319, 6.079, 19.555], [2.311, 7.305, 19.626], [3.736, 4.157, 15.657], [3.557, 2.252, 15.066], [5.601, 7.164, 18.907], [2.197, 3.079, 23.655], [1.62, 8.606, 13.817], [3.95, 3.405, 21.838], [6.408, 8.862, 16.786], [3.553, 7.636, 16.984], [3.907, 6.045, 19.606], [3.263, 5.194, 17.909], [9.198, 0.639, 23.593], [3.95, 8.653, 21.84], [0.449, 0.673, 21.641], [8.956, 7.271, 19.469], [2.561, 1.84, 19.538], [7.448, 5.932, 21.645], [5.336, 5.971, 16.34], [5.794, 3.963, 16.696], [9.2, 3.081, 23.652], [5.698, 5.891, 23.597], [2.204, 4.676, 20.044], [7.45, 1.936, 23.222], [2.288, 3.442, 18.392], [7.448, 8.654, 21.838], [2.198, 0.637, 23.591], [3.948, 1.932, 23.223], [9.026, 3.61, 18.123], [1.969, 9.866, 19.956], [0.141, 5.125, 17.787], [7.116, 8.092, 14.31], [9.176, 4.776, 19.93], [2.025, 2.415, 16.604], [0.257, 6.475, 16.617], [0.339, 2.667, 18.719], [7.581, 0.323, 15.646], [6.015, 0.095, 16.436], [8.314, 2.721, 13.885], [5.705, 3.077, 14.738], [7.654, 3.018, 16.59], [4.672, 0.644, 15.529], [1.657, 6.973, 14.022], [9.955, 1.902, 16.252], [5.746, 10.208, 20.084], [0.703, 10.035, 14.001], [3.431, 5.827, 16.267], [7.35, 4.947, 17.94], [9.295, 6.943, 15.869], [5.311, 7.543, 17.197], [8.402, 1.906, 15.418], [6.722, 2.926, 13.252]]}, "structure_after_r2SCAN": {"cell_angstrom": [10.5, 10.5, 29.0], "elements": "O O O O O O Si O O O O Si O Si O O O O O O Si Si O O O Si O O Si Si O O Si O O O Si Si O O O Si O Si O Si O O O O O Si Si Si O O Si Si O Si O Si O Si O O O Si O O O Si O Hf Hf O O Hf O Hf Hf O O Hf O O Hf O O O O O Hf Hf Hf O O O O O O Hf O Hf O O O Hf O Hf O Hf Hf Hf O O Hf O O O O O O Hf O O O O O O O O Hf O O O Hf Hf O O Hf Hf O O O O O Al O O Ge O O O O Al O O Al Al O O Al Al Ge", "tags": "011100101001001010101011100101000010110010110100011001110010010011011101122211221122222221111111222122221222111221111121211112221121122121222111111111111111111111111", "positions_angstrom": [[5.513, 0.102, 5.657], [9.957, 0.605, 10.031], [-0.014, 6.483, 12.233], [6.205, 6.709, 10.326], [1.048, 9.253, 6.42], [4.401, 6.578, 8.545], [4.314, 3.7, 9.765], [0.268, 1.223, 5.615], [4.17, 0.307, 11.911], [9.171, 1.807, 7.602], [7.974, 6.078, 5.487], [3.46, 1.76, 11.792], [6.774, 4.021, 6.466], [9.333, 6.546, 8.229], [6.419, 1.461, 12.597], [2.059, 8.61, 8.734], [9.746, 8.827, 11.135], [5.366, 3.629, 8.547], [9.359, 6.567, 9.842], [2.837, 3.448, 9.107], [5.162, 7.634, 9.472], [8.251, 4.642, 6.266], [4.393, 5.009, 10.761], [8.015, 7.186, 12.113], [6.541, 4.375, 12.115], [6.03, 10.327, 8.671], [4.247, 4.987, 6.503], [6.315, 0.285, 10.179], [10.263, 1.562, 8.754], [2.466, 8.439, 10.26], [8.074, 7.434, 7.674], [4.642, 2.486, 6.248], [9.298, 1.867, 5.981], [9.106, 3.44, 5.544], [0.134, 0.359, 12.631], [2.879, 0.58, 6.156], [5.799, 0.239, 11.725], [1.461, 5.912, 11.752], [4.71, 0.629, 8.13], [7.489, 8.835, 5.56], [3.303, 2.43, 13.258], [4.408, 0.924, 6.54], [1.969, 6.958, 10.658], [0.867, 1.512, 16.508], [7.22, 0.104, 7.617], [5.689, 5.649, 11.518], [5.75, 8.758, 8.433], [9.016, 5.047, 7.655], [2.831, 7.26, 6.599], [2.027, 1.91, 11.037], [1.697, 9.642, 10.989], [1.318, 0.357, 6.536], [1.547, 7.996, 7.326], [1.594, 3.209, 10.146], [2.31, 5.97, 13.117], [1.372, 4.447, 11.142], [7.268, 7.373, 6.241], [4.265, 6.544, 6.923], [6.287, 9.286, 12.221], [5.257, 3.793, 6.934], [1.049, 0.831, 8.073], [6.725, 7.863, 12.82], [5.643, 7.14, 6.28], [7.098, 10.354, 6.005], [4.545, 2.52, 10.842], [4.088, 8.412, 10.426], [0.276, 7.023, 7.609], [0.153, 10.18, 11.193], [5.538, 6.725, 12.746], [0.229, 2.993, 9.343], [8.124, 0.929, 5.343], [9.39, 7.283, 11.299], [4.772, 3.081, 17.95], [0.214, 2.477, 23.469], [0.215, 7.732, 23.468], [5.467, 3.63, 23.891], [1.626, 6.473, 15.796], [4.213, 1.486, 19.18], [8.968, 8.882, 23.892], [8.966, 10.317, 22.364], [0.445, 1.206, 19.77], [9.132, 10.73, 20.098], [1.96, 8.88, 23.894], [7.214, 7.733, 23.472], [7.214, 1.228, 21.883], [3.714, 1.228, 21.881], [1.965, 5.066, 22.371], [5.465, 8.881, 23.9], [8.965, 6.439, 23.841], [0.489, 8.018, 18.033], [3.621, 10.532, 18.129], [0.833, 0.456, 17.806], [8.276, 8.873, 15.683], [0.012, 6.814, 19.758], [7.327, 1.005, 19.791], [7.735, 2.836, 19.525], [7.218, 3.954, 22.076], [3.715, 6.479, 21.886], [0.218, 6.47, 21.888], [9.799, 9.827, 15.099], [0.216, 3.945, 22.078], [3.714, 7.73, 23.472], [5.462, 1.19, 23.838], [1.964, 10.315, 22.362], [1.582, 0.938, 15.166], [0.215, 9.194, 22.069], [1.967, 6.437, 23.842], [5.466, 5.07, 22.366], [5.405, 5.362, 20.314], [2.114, 9.206, 18.446], [6.241, 0.98, 18.092], [5.464, 10.318, 22.368], [8.968, 5.068, 22.37], [7.121, 6.526, 19.764], [2.159, 7.75, 19.887], [3.7, 4.457, 15.772], [3.511, 2.535, 15.176], [5.428, 7.592, 19.091], [1.963, 3.627, 23.899], [1.635, 8.781, 14.022], [3.715, 3.953, 22.082], [6.244, 9.105, 16.742], [3.367, 7.926, 17.314], [3.695, 6.438, 19.782], [3.074, 5.424, 18.12], [8.964, 1.187, 23.836], [3.716, 9.201, 22.083], [0.214, 1.221, 21.884], [8.767, 7.72, 19.682], [2.359, 2.354, 19.578], [7.214, 6.48, 21.888], [5.153, 6.326, 16.53], [5.74, 4.303, 16.719], [8.965, 3.629, 23.896], [5.463, 6.439, 23.84], [1.884, 5.168, 20.258], [7.215, 2.484, 23.465], [1.718, 3.955, 18.588], [7.214, 9.202, 22.081], [1.963, 1.185, 23.834], [3.714, 2.48, 23.467], [8.711, 4.04, 18.372], [1.788, 10.304, 20.194], [0.053, 5.436, 18.022], [7.148, 8.156, 14.33], [8.965, 5.252, 20.157], [1.931, 2.75, 16.824], [0.174, 6.794, 16.815], [-0.068, 2.994, 18.962], [7.529, 0.602, 15.716], [5.97, 0.364, 16.496], [8.242, 2.943, 13.993], [5.628, 3.28, 14.778], [7.626, 3.376, 16.71], [4.576, 0.921, 15.679], [1.663, 7.141, 14.162], [9.908, 2.139, 16.316], [5.479, 10.842, 20.328], [0.696, 10.22, 14.134], [3.316, 6.075, 16.492], [7.15, 5.385, 18.123], [9.176, 7.194, 16.112], [5.14, 7.892, 17.363], [8.352, 2.204, 15.553], [6.67, 3.054, 13.301]]}, "run_times": ["melt and quench of 2 cells with the learned potential PET-MAD, 64 runs (165 atoms): 2,256 to 6,742 s each on 4 vCPUs (AMD EPYC, Intel Xeon).", "r²SCAN relaxation, 128 runs (165 atoms): 96 to 715 s each on 16 vCPUs (AMD EPYC, Intel Xeon).", "HSE06 single point, 4 runs (165 atoms): 383 to 537 s each on 16 vCPUs (AMD EPYC)."]}